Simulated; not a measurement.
{"formula": "In4SnBr6", "space_group": "P4/mnc", "property": "Bader charges", "method": {"name": "r²SCAN+rVV10, with Bader's analysis of the density", "program": "our DFT code", "known_error": "In our tests on over 100 crystals, our DFT code's and VASP's mean charges of an element differed by 0.01 e in the median, and by about 0.3 e at most, in perchlorates, where our DFT code's match a calculation with all the electrons."}, "notes": ["A Bader charge is not an oxidation state: in a salt it's usually smaller, and in an alloy it also counts how the atoms share the space.", "Our own script averages the atoms' charges, and gives any maximum of the density on a bond between two like atoms of a non-metal or metalloid to those atoms.", "The values leave out spin–orbit coupling.", "The remaining notes are on the crystal's structure and ground state.", "The gap of a halide in r²SCAN+rVV10 is typically 25 to 35% too narrow, by our tests."], "values": {"mean_charges_e": {"In": 0.72, "Sn": 1.13, "Br": -0.67}, "mean_basin_volumes_Å3": {"In": 29.0, "Sn": 21.5, "Br": 34.8}}, "structure": {"cell": {"a": 8.505, "c": 9.575}, "sites": [["In", "8g", 0.1473, 0.6473, 0.25], ["Sn", "2a", 0, 0, 0], ["Br", "4e", 0, 0, 0.3029], ["Br", "8h", 0.1552, 0.3125, 0]], "relaxed_in": "r²SCAN+rVV10", "starting_structure": "a calculated one from the Alexandria database"}, "ground_state": {"method": "r²SCAN+rVV10", "program": "our DFT code", "energy_above_hull_meV_per_atom": 37, "magnetic_order": "none"}, "run_times": {"this_property": ["Our DFT code, r²SCAN+rVV10 single point with Bader charges (22 atoms, 54 k-points): 62 s on 4 vCPUs (Intel Xeon)."]}}